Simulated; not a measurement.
{"formula": "La3RhPt2In3", "space_group": "P-62m", "property": "orbital make-up of the electronic states", "method": {"name": "r²SCAN, with Löwdin's projections of the states", "program": "our DFT code", "known_error": "In our tests on 61 crystals, our DFT code and VASP agreed within 0.05 eV on a centre and 1 point on a share nine times in ten, but another choice of orbitals often changes a share by 10 to 60% of itself, and typically moves a centre by 0.1 eV, or by 0.3 for an early metal's d and 0.7 for a metal's p."}, "notes": ["Our DFT code projects the states on free atoms' orbitals, made orthogonal by Löwdin's method, and our own script averages over energy, so counts and shares are approximate.", "A shell's centre is the mean energy of the middle 80% of its filled states, over all its element's atoms, and its marks are the means around their 10% and 90% points. Its count includes its share of the bonds, so a formally empty shell has one too.", "Energies are from the Fermi level, and states are counted down to −12 eV, or −17 for La 5d, In 5s and In 5p. A shell may have gaps between its marks, so its centre is a mean and needn't be a level. Weight in a distant band can pull a mark far out, and the centre too.", "Densities of states are of both spins, and are converged to about 5%, except beside narrow peaks and in dips. Those at the Fermi level are averaged over about 0.1 eV, so beside a steep edge they take in its tail.", "The rest of the states lies in shells that aren't named, such as most elements' outer s, or in no orbital, as between the atoms. Most metals' empty p shells aren't projected on, so their neighbours' counts and shares take in part of that weight.", "The d shell of La is wide enough to take in part of the neighbours' states, so its weight in the filled states and at the Fermi level can be too high.", "The f shell of La is empty in the free atom, so its count is mixed in from other states, and its weight in the filled states and at the Fermi level depends much on the projection.", "These states are calculated without spin–orbit coupling, which would split In 5p and Pt 5d."], "structure": {"cell": {"a": 7.765, "c": 4.106}, "sites": [["La", "3f", 0.4135, 0, 0], ["Rh", "1a", 0, 0, 0], ["Pt", "2d", "1/3", "2/3", 0.5], ["In", "3g", 0.7585, 0, 0.5]], "relaxed_in": "r²SCAN", "starting_structure": "a calculated one from the Open Quantum Materials Database"}, "values": {"filled_shells": {"La 5d": {"electrons_per_atom": 2.1, "centre_eV": -2.53, "lower_mark_eV": -5.5, "upper_mark_eV": -0.3}, "La 4f": {"electrons_per_atom": 0.2, "centre_eV": -1.89, "lower_mark_eV": -3.8, "upper_mark_eV": -0.2}, "Rh 4d": {"electrons_per_atom": 8.4, "centre_eV": -2.1, "lower_mark_eV": -3.4, "upper_mark_eV": -1.1}, "Pt 5d": {"electrons_per_atom": 8.9, "centre_eV": -3.29, "lower_mark_eV": -3.9, "upper_mark_eV": -2.5}, "In 5s": {"electrons_per_atom": 1.1, "centre_eV": -5.63, "lower_mark_eV": -7.4, "upper_mark_eV": -1.9}, "In 5p": {"electrons_per_atom": 2.0, "centre_eV": -2.37, "lower_mark_eV": -5.3, "upper_mark_eV": -0.3}}, "states_at_the_fermi_level_per_eV_per_atom": 0.72, "mean_states_per_eV_per_atom_in_ranges_from_the_fermi_level": {"−1.5 to 0 eV": 0.59, "−0.3 to 0 eV": 0.73, "0 to 0.3 eV": 0.71, "0 to 1.5 eV": 0.53}, "shares_at_the_fermi_level_percent": {"La 5d": 39, "In 5p": 32, "Rh 4d": 8, "La 4f": 6, "Pt 5d": 5, "In 5s": 2, "the rest": 9}, "states_at_the_fermi_level_per_eV_per_atom_of_its_element": {"La 5d": 0.84, "La 4f": 0.12, "Rh 4d": 0.51, "Pt 5d": 0.16, "In 5s": 0.039, "In 5p": 0.68}}, "ground_state": {"method": "r²SCAN", "program": "our DFT code", "energy_above_hull_meV_per_atom": 0, "magnetic_order": "none"}, "notes_on_the_results": {"notes": ["Within 1.5 eV of the Fermi level the density of states, per eV and atom and averaged over about 0.1 eV, is highest (0.96) at the lower end of that range. Within 1.5 eV of the Fermi level it is lowest (0.32) at +0.95 eV."]}, "run_times": {"this_property": ["Our DFT code, r²SCAN single point with density of states (9 atoms, 324 k-points, 1,600-point k-mesh for the density of states): 34 s on 16 vCPUs (AMD EPYC)."]}}